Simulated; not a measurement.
{"formula": "AlTa2O6", "space_group": "P4_2/mnm", "property": "surface energy and band edges", "of": {"face": "(0 0 1)", "termination": "TaO2, with AlO2 at 1.44 Å beneath it as cut"}, "method": {"name": "r²SCAN on a slab, with HSE06 for the band edges that are marked so", "program": "dft", "known_error": "Magnets with a gap are untested, and on ten faces of other crystals ionisation energies were on average 0.8 eV too low in r²SCAN and 0.4 eV off in HSE06, and up to 1.7 and 1.1 too low."}, "notes": ["The slab was started in the crystal's magnetic order, and no other was tried at the face.", "The cut breaks 18.6 Ta–O (2.05 Å) bonds per nm², for the two new faces together.", "The slab's atoms weren't shaken in DFT, so any distortion that orders the orbitals at the face may have been missed. In our tests with a U on six faces whose ions have a choice of orbitals, shaking lowered two surface energies, by 12 and 23%.", "The slab is bare and stoichiometric. A learned potential (PET-OMat) chose its cut and starting positions, from which r²SCAN relaxed it, with its middle held. A reconstruction may have been missed.", "The values leave out spin–orbit coupling.", "The remaining notes are on the crystal's structure and ground state.", "r²SCAN can choose the wrong magnetic order, or give one to a crystal that really has none."], "caution": "Some of these results are doubtful; see the notes after them.", "values": {"surface_energy_J_per_m2": 1.86, "ionisation_energy_eV": 5.11, "electron_affinity_eV": 4.39, "ionisation_energy_hse06_eV": 5.58, "electron_affinity_hse06_eV": 4.1, "gap_at_face_eV": 0.72, "tensile_surface_stress_averaged_over_directions_N_per_m": -0.1, "outer_atoms_move_out_from_slab_middle_A": {"Ta": -0.24, "O": 0.28}}, "structure": {"cell": {"a": 4.632, "c": 8.98}, "sites": [["Al", "2a", 0, 0, 0], ["Ta", "4e", 0, 0, 0.3392], ["O", "4f", 0.2859, 0.2859, 0], ["O", "8j", 0.3053, 0.3053, 0.3398]], "relaxed_in": "r²SCAN", "starting_structure": "a calculated one from the Alexandria database", "slab": {"atoms": 54, "thickness_A": 26.9, "surface_cell": {"a": 4.63, "b": 4.63, "gamma": 90.0}}}, "ground_state": {"method": "r²SCAN", "program": "dft", "energy_above_hull_meV_per_atom": 34, "magnetic_order": "antiferromagnetic"}, "notes_on_the_results": {"notes": ["The surface energy isn't converged with thickness, or else the two slabs' spins or orbitals are in different states: a thinner slab gives 1.62 J/m².", "The surface stress isn't converged with thickness: a thinner slab gives -0.4 N/m.", "Another cut of this face gives 1.63 J/m².", "The remaining notes are on the crystal's structure and ground state.", "Where a spin is spread over several atoms, as here, the gap in r²SCAN was typically about half of HSE06's in our tests."]}, "run_times": {"this_property": ["The learned potential PET-OMat, first guess at the structure, which DFT may not use (18 atoms): 8 s on 4 vCPUs (Intel Xeon).", "The learned potential PET-OMat, screening and relaxations of candidate slabs, 4 runs: from 79 s (at most 96 atoms, 1 face) to 4.5 min (at most 96 atoms, 11 faces) on 16 vCPUs, summing to 12 min.", "r²SCAN relaxation in a fixed cell (72 atoms, 12 k-points, spin-polarised, cell with vacuum, 8 steps): 77 s on 16 vCPUs (AMD EPYC).", "r²SCAN single point, 6 runs: from 16 s (18 atoms, 196 k-points) to 2.2 min (72 atoms, 20 k-points, spin-polarised, cell with vacuum) on 4 vCPUs, summing to 4.7 min.", "r²SCAN relaxation in a fixed cell, 8 runs (spin-polarised, cell with vacuum): from 40 s (36 atoms, 25 k-points, 8 steps) to 6.7 min (90 atoms, 15 k-points, 7 steps) on 16 vCPUs, summing to 16 min.", "r²SCAN single point (108 atoms, 20 k-points, spin-polarised, cell with vacuum): 7 s on one H100 GPU.", "r²SCAN single point, 2 runs (cell with vacuum): 25 s (36 atoms, 16 k-points) and 79 s (72 atoms, 6 k-points, spin-polarised) on 4 vCPUs (Intel Xeon).", "r²SCAN single point, 8 runs (cell with vacuum): from 13 s (72 atoms, 9 k-points, spin-polarised) to 2.8 min (90 atoms, 28 k-points, spin-polarised) on 16 vCPUs, summing to 9.3 min.", "r²SCAN single point with band energies, 4 runs (spin-polarised, cell with vacuum): from 85 s (108 atoms, 20 k-points, bands at 16 k-points) to 8.6 min (90 atoms, 28 k-points, bands at 22 k-points) on 16 vCPUs, summing to 16 min.", "r²SCAN single point with band energies, 2 runs (18 atoms, bands at 1 k-point, spin-polarised): 13 s (128 k-points) and 29 s (75 k-points) on 4 vCPUs (AMD EPYC).", "HSE06 single point with band energies (18 atoms, 75 k-points, bands at 4 k-points, spin-polarised): 61 s on 16 vCPUs (Intel Xeon).", "HSE06 single point, 4 runs (cell with vacuum): from 68 s (36 atoms, 16 k-points) to 6.9 min (72 atoms, 9 k-points, spin-polarised) on 16 vCPUs, summing to 17 min.", "Together these used 20 vCPU-hours and 7 s of an H100.", "These runs were for 4 cuts of its faces together."]}}